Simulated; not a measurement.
{"formula": "KH3Se2O8", "space_group": "P2_1/c", "property": "doping limits", "method": {"name": "r²SCAN supercells of the charged native defects, at one k-point, corrected for their size, and set against HSE06's band edges", "program": "VASP 6.6.1, with our DFT code for the band edges and the permittivity, and pydefect 0.10.1 for the correction", "known_error": "Where two crystals' limits differed by 0.75 eV or more, the one with the lower value had reached the higher measured carrier density in 26 of 26 p-type pairs, mostly against three oxides, and 36 of 47 n-type ones, and in wide gaps the limits can be too hopeful by 0.7 eV or more."}, "notes": ["The limits are from vacancies of K, H, Se and O; the vacancy of a whole HSeO₄ ion; interstitial K, H, Se and O; the antisites O on K, O on H, O on Se, K on O, H on O, Se on O, Se on K, Se on H and H on Se. Of the sites of O, only three were calculated. Net charges are in brackets, with any spin. With its electrons paired, each is taken at its usual charges, or, if it has none, at growing charges of both signs, up to one that is too great for it, and beyond 4 only as far as its ions' full charges lead. Unpaired electrons are tried where one of those states has a level for them. A listed state needn't be the defect's stable one anywhere in the gap, and at a high charge may include carriers that the host traps beside it. No molecular ion was calculated as an interstitial. The supercell has 112 atoms, and its images lie 9.4 Å apart. There, at one mean-value k-point, away from Γ, VASP relaxed 163 defect structures with PBEsol, and then, with r²SCAN, each defect's best at each charge that it held. A relaxation stops, often at its first step in the second functional, once it is predicted to gain under 4 meV more in the first or 8 meV in the second, and that gain is counted. One that runs out of steps may have up to 50 meV left. The size correction (after Kumagai and Oba) uses a static permittivity of 4.6 to 5.8 by axis.", "A limit is the Fermi level at which the first of these native defects costs nothing, and says nothing of whether a dopant dissolves or is shallow.", "The remaining notes are on the crystal's structure and ground state.", "The gap in r²SCAN is typically 20 to 30% too narrow, by our tests."], "structure": {"cell": {"a": 7.87, "b": 11.998, "c": 8.688, "beta": 111.07}, "sites": [["K", "4e", 0.1343, 0.2473, 0.0471], ["H", "4e", 0.2288, 0.5744, 0.4996], ["H", "4e", 0.2602, 0.6254, 0.8465], ["H", "4e", 0.3504, 0.571, 0.2029], ["Se", "4e", 0.0564, 0.4996, 0.2549], ["Se", "4e", 0.4315, 0.7163, 0.0763], ["O", "4e", 0.0485, 0.62, 0.7645], ["O", "4e", 0.0697, 0.1095, 0.278], ["O", "4e", 0.192, 0.0041, 0.649], ["O", "4e", 0.1933, 0.4964, 0.4625], ["O", "4e", 0.2497, 0.7098, 0.5442], ["O", "4e", 0.3782, 0.2206, 0.8802], ["O", "4e", 0.3975, 0.6345, 0.9066], ["O", "4e", 0.46, 0.626, 0.2347]], "relaxed_in": "r²SCAN", "starting_structure": "a measured one from the Crystallography Open Database"}, "values": {"host_band_gap_eV": 5.83, "p_type_limit_above_valence_band_eV": null, "n_type_limit_below_conduction_band_eV": null, "growth_for_these_limits": "the one that needs the least gas", "are_only_lower_bounds": true}, "ground_state": {"method": "r²SCAN", "program": "our DFT code", "energy_above_hull_meV_per_atom": 2, "magnetic_order": "none"}, "notes_on_the_results": {"notes": ["Aligned by the mean electrostatic potential, HSE06's valence-band top lies 0.84 eV below r²SCAN's, and its conduction-band bottom 0.51 eV above r²SCAN's, whose gap is 4.48 eV with the supercell's settings. HSE06 can make a gap this wide too narrow, and both limits too hopeful. In our tests the limits were up to 0.7 eV too hopeful in main-group oxides and nitrides, and the gaps fell shortest in salts, while those of titanates and a tantalate were about right. The chemical potentials are bounded by the crystal's competing phases, calculated in our DFT code with r²SCAN at 0 K, and by H₂ and O₂ at 1000 K and 1 bar, with free energies from CODATA and the NIST-JANAF tables. Any lower form of its own formula is ignored.", "p-type limit: not settled, since a calculation gave no energy for interstitial Se (6+), Se on K (5+), Se on H (5+) and Se on H (3+) and the atoms didn't settle around the O vacancy (2+), which might pin first. The structures that did settle put it at 1.80 eV or more, counted from the valence-band top into the gap. With the Fermi level at that value, interstitial H (+) costs nothing. This is with chemical potentials, counted from the elements at 0 K, of −4.63 eV for K, −1.61 eV for H, −2.11 eV for Se and 0.00 eV for O, in equilibrium with solid SeO₂ from the Materials Project, solid (H₃O)HSeO₄ from the Materials Project and solid KHSeO₄ from the Materials Project. By these energies the crystal can't form from H₂ and O₂ at 1000 K and 1 bar (−0.71 eV for H and −1.10 eV for O), so the growth that needs the least of those gases is taken, whether or not it is the best. For p-type doping it is usually the worst.", "In that growth, with the Fermi level at the valence-band top, the formation energies, in the order in which the donors would pin it, are −1.80 eV for interstitial H (+), −1.37 eV for interstitial K (+), −3.50 eV for K on O (3+), −1.13 eV for the HSeO₄ vacancy (+), −1.69 eV for K on O (2+, spin 1/2), −0.84 eV for K on O (+), −0.77 eV for Se on O (3+, spin 1/2), −0.13 eV for O on H (+), 0.47 eV for Se on O (2+), 0.76 eV for H on O (+) and 2.57 eV for Se on O (+, spin 1/2). For interstitial Se (4+), O on H (2+), O on Se (2+), a lower form of H on O (+), a lower form of Se on O (2+), Se on O (4+), Se on O (6+) and Se on K (3+) there is only a rough estimate from PBEsol, by which each would pin the Fermi level later. Interstitial H (+) has 1 O at 0.99 Å.", "n-type limit: not settled, since a calculation gave no energy for the Se vacancy (6−), interstitial O (2−) and H on Se (5−), which might pin first. The structures that did settle put it at 2.72 eV or more, counted from the conduction-band bottom into the gap. With the Fermi level at that value, the H vacancy (−) costs nothing. This is in the same growth.", "In that growth, with the Fermi level at the conduction-band bottom, the formation energies, in the order in which the acceptors would pin it, are −2.72 eV for the H vacancy (−), −2.30 eV for the K vacancy (−), −2.20 eV for O on H (−, spin 1), −2.20 eV for interstitial H (−), −2.15 eV for O on K (−, spin 1), −3.79 eV for O on H (2−, spin 1/2), −4.87 eV for O on H (3−), −4.62 eV for O on Se (3−, spin 1/2), −1.34 eV for O on Se (2−), −0.25 eV for K on O (−), −0.44 eV for Se on O (2−) and 1.97 eV for O on Se (−, spin 1/2). For O on K (3−), a lower form of O on Se (2−), O on Se (4−), O on Se (6−), a lower form of K on O (−), K on O (3−) and Se on O (4−) there is only a rough estimate from PBEsol, by which each would pin the Fermi level later. Around the H vacancy (−), its nearest O (at first 1.00 Å away) moves about 0.15 Å outwards.", "The HSeO₄ vacancy (2+), O on H (3+) and O on Se (4+) are left out, since each doesn't hold that charge here, and takes electrons from the valence band or from distant atoms. O on K (+), O on K (3+), O on Se (3+), Se on O (8+), O on K (2−), O on Se (8−) and Se on O (−) are left out, since each gave no energy, so a limit may in truth lie deeper in the gap. Whether a defect holds a charge was tested only in PBEsol or r²SCAN, so a state that is left out might be held with the Fermi level between r²SCAN's band edge and HSE06's. One of the runs for each of O on H (3+), O on Se (2+), O on Se (4+), K on O (3+), Se on O (4+), Se on O (6+), O on K (−, spin 1), O on K (3−), O on H (−, spin 1), O on H (3−), O on Se (4−), O on Se (6−), K on O (3−) and Se on O (4−) gave no usable energy, so a cheaper form may have been missed."]}, "run_times": {"this_property": ["Our DFT code, r²SCAN single point (56 atoms, 12 k-points): 16 s on 16 vCPUs (Intel Xeon).", "Our DFT code, HSE06 single point with band energies (56 atoms, 8 k-points, bands at 1 k-point): 4.1 min on 32 vCPUs (Intel Xeon).", "Our DFT code, r²SCAN single point with band energies (56 atoms, 24 k-points, bands at 4 k-points): 23 s on 16 vCPUs (Intel Xeon).", "Our DFT code, r²SCAN DFPT Γ-point phonons, permittivity and Born charges with their ground state (56 atoms, 12 k-points, further k-points of its own for the field's response): 4.4 min on 16 vCPUs (Intel Xeon).", "pydefect, finite-size charge corrections, 129 runs: 2 to 5 s each on 4 vCPUs, summing to 6.8 min.", "Our DFT code, r²SCAN DFPT permittivity and Born charges with their ground state (56 atoms, 12 k-points, further k-points of its own for the field's response): 83 s on 16 vCPUs (Intel Xeon).", "Our DFT code, RPA@r²SCAN dielectric matrix at one q-point with its ground state (56 atoms, 1 k-point, 3,194 empty bands, 100 eV screening cutoff): 5.7 min on 16 vCPUs (Intel Xeon).", "Our DFT code, DD-RSH-CAM single point (56 atoms, 8 k-points): 4.3 min on 32 vCPUs (Intel Xeon).", "Our DFT code, DD-RSH-CAM's screened stand-in single point with band energies (56 atoms, 8 k-points, bands at 1 k-point): 5.0 min on 32 vCPUs (Intel Xeon).", "Its runs, timed or not, include those on the perfect crystal, and any on an element, but not those behind its hull of competing phases."]}}